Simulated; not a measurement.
{"formula": "CsSnSbF6", "space_group": "P3", "property": "Bader charges", "method": {"name": "r²SCAN, with Bader's analysis of the density", "program": "our DFT code", "known_error": "In our tests on over 100 crystals, our DFT code's and VASP's mean charges of an element differed by 0.01 e in the median, and by about 0.3 e at most, in perchlorates, where our DFT code's match a calculation with all the electrons."}, "notes": ["A Bader charge is not an oxidation state: in a salt it's usually smaller, and in an alloy it also counts how the atoms share the space.", "Our own script averages the atoms' charges, and gives any maximum of the density on a bond between two like atoms of a non-metal or metalloid to those atoms.", "The values leave out spin–orbit coupling.", "The remaining notes are on the crystal's structure and ground state.", "The gap of a halide in r²SCAN is typically 25 to 35% too narrow, by our tests."], "values": {"mean_charges_e": {"Cs": 0.94, "Sn": 1.57, "Sb": 2.22, "F": -0.79}, "mean_basin_volumes_Å3": {"Cs": 37.7, "Sn": 26.5, "Sb": 20.0, "F": 16.8}}, "structure": {"cell": {"a": 6.679, "c": 4.792}, "sites": [["Cs", "1a", 0, 0, 0], ["Sn", "1b", "1/3", "2/3", 0.4701], ["Sb", "1c", "2/3", "1/3", 0.6379], ["F", "3d", 0.0747, 0.4389, 0.7385], ["F", "3d", 0.408, 0.2702, 0.3865]], "relaxed_in": "r²SCAN", "starting_structure": "a calculated one from the Alexandria database"}, "ground_state": {"method": "r²SCAN", "program": "our DFT code", "energy_above_hull_meV_per_atom": 29, "magnetic_order": "none"}, "run_times": {"this_property": ["Our DFT code, r²SCAN single point with Bader charges (9 atoms, 243 k-points): 21 s on 4 vCPUs (Intel Xeon)."]}}